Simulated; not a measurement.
{"formula": "V3Ge", "space_group": "Pm-3n", "property": "a calculation that gave no result", "of": {"calculation": "a slab", "settings": {"faces": 3, "most_electrons": 2100, "hybrid_electrons": 1200, "states": true, "thickness": 12, "hybrid": false}, "face": "(1 1 1)", "cut": "2 of 2"}, "method": {"name": "a slab, for the crystal as relaxed in r²SCAN", "program": "dft"}, "caution": "The crystal's structure or ground state is in some doubt; see the notes after the results.", "structure": {"cell": {"a": 4.735}, "sites": [["V", "6c", 0.25, 0, 0.5], ["Ge", "2a", 0, 0, 0]], "relaxed_in": "r²SCAN", "starting_structure": "a measured one from the Crystallography Open Database"}, "ground_state": {"method": "r²SCAN", "program": "dft", "energy_above_hull_meV_per_atom": 0, "magnetic_order": "ferromagnetic", "kind_of_order_is_decided_in_this_method": false}, "notes_on_the_results": {"notes": ["The slab of (1 1 1) gave no values. A run needed more time or memory than it was given.", "The remaining notes are on the crystal's structure and ground state.", "The magnetic order is undecided, since the lowest states are too close to rank with confidence. DFT often gives a metal weak moments that the real one lacks, so this one's may not be real."]}, "run_times": {"this_calculation": ["The learned potential PET-OMat, first guess at the structure, which DFT may not use (8 atoms): 9 s on 4 vCPUs (Intel Xeon).", "The learned potential PET-OMat, screening and relaxations of candidate slabs, 3 runs (at most 96 atoms): from 58 s (1 face) to 89 s (8 faces) on 16 vCPUs, summing to 3.6 min.", "r²SCAN relaxation in a fixed cell, 5 runs (spin-polarised, cell with vacuum): from 9.1 min (24 atoms, 64 k-points, 5 steps) to 38 min (48 atoms, 36 k-points, 5 steps) on 16 vCPUs (AMD EPYC), summing to 92 min.", "r²SCAN single point, 7 runs (spin-polarised): from 2.2 min (16 atoms, 1,134 k-points) to 19 min (48 atoms, 81 k-points, cell with vacuum) on 16 vCPUs, summing to 56 min.", "r²SCAN single point, 6 runs (8 atoms, spin-polarised): from 1.9 min (2,016 k-points) to 25 min (2,160 k-points) on 4 vCPUs, summing to 76 min.", "r²SCAN relaxation in a fixed cell, with its SCF unconverged, 4 runs (64 atoms, 24 k-points, spin-polarised, cell with vacuum): from 83 min to 3.3 h (1 step) on 16 vCPUs, summing to 9.7 h.", "r²SCAN relaxation in a fixed cell, out of memory, 2 runs (64 atoms, 24 k-points, spin-polarised, cell with vacuum): 4 to 5 s each on 32 vCPUs (AMD EPYC).", "Together these used 200 vCPU-hours."]}}